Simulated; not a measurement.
{"material": "amorphous Si₅₈Mg₄₂ oxide", "family": "silicate, aluminate and oxynitride glasses", "design": {"Al": 0, "Mg": 42, "Sr": 0, "La": 0, "Y": 0, "Sc": 0, "Ta": 0, "Ti": 0, "nitrogen": 0}, "nominal_atomic_percent": {"Si": 22.48, "Mg": 16.28, "O": 61.24}, "method": "A learned potential (a NEP fitted to r²SCAN) cooled 16 melts of about 400 atoms from 3948 K at 7 K/ps in LAMMPS. Anions were kept from pairing in the melts, and any percentage of N in the name is of the anions. The densities and neighbours are the potential's, at 300 K, over the 16 that stayed amorphous. The mean coordination counts the anions around a cation, which lie within 2.7 Å of Mg and 2.1 Å of Si. The neighbours are counted in the same way. The rest are means over small cells, which the potential quenched faster. r²SCAN in the DFT code relaxed the atoms without spin, in a cell whose volume the potential had set, and HSE06 was run on the result. A gap lies between a cell's highest filled and lowest empty levels at Γ, so tail and defect states count. The formation energy is from the elements' crystals and O₂ and N₂ molecules, with no correction. The quench is many orders of magnitude faster than any real melt's, and the glass has no hydrogen or pores, so a deposited film may be denser or lighter. This composition may crystallise or unmix when it is really melted.", "check_against_measurements": {"summary": "This method's density was compared with 56 measurements on bulk silicate, aluminate and oxynitride glasses, of which 23 were new after the potential's last refit. It was 4% low on average and 11% low at worst, in the only glass with Ta, and a change between two glasses was off by 3.7% (root mean square). Only one glass had Ti, and every one with nitrogen also had Mg, Sr, Sc, Y or La. The number density is the same quantity over the known mean mass, so it has the same errors. No deposited film was compared, and nor was any gap, formation energy or coordination number.", "properties": {"density": {"bar": "met", "least_change_taken_as_resolved": "8%"}, "number density": {"bar": "met", "least_change_taken_as_resolved": "8%"}}}, "density_g_per_cm3": {"mean": 2.528, "standard_error": 0.008}, "atoms_per_nm3": {"mean": 75.876, "standard_error": 0.241}, "mean_coordination": {"mean": 4.299, "standard_error": 0.009}, "formation_energy_ev_per_atom": {"mean": -2.914, "standard_error": 0.009}, "r2scan_gap_ev": {"mean": 4.3, "standard_error": 0.162}, "hse06_gap_ev": {"mean": 5.392, "standard_error": 0.164}, "each_glass_density_g_per_cm3": [2.501, 2.525, 2.524, 2.566, 2.595, 2.478, 2.508, 2.484, 2.527, 2.516, 2.503, 2.549, 2.556, 2.572, 2.52, 2.532], "neighbours": {"Mg": {"O": {"number": 4.707, "distance_angstrom": 2.08}}, "Si": {"O": {"number": 4.003, "distance_angstrom": 1.631}}}, "small_cells": {"asked": 6, "relaxed": 6, "with_hse06": 6, "whose_relaxation_ended_early": 0, "with_crystalline_order": 0}, "run_times": ["a learned potential's quench at 7 K/ps in LAMMPS, 4 melts to a run, 4 runs (400 atoms): 4,034 to 4,148 s each on 4 vCPUs (AMD EPYC).", "a learned potential's quench of 6 small cells in LAMMPS (80 atoms): 253 s on 4 vCPUs (AMD EPYC).", "r²SCAN relaxation, 6 runs (80 atoms): 16 to 46 s each on 16 vCPUs (AMD EPYC, Intel Xeon).", "r²SCAN single point, 6 runs (80 atoms): 5 to 14 s each on 16 vCPUs (AMD EPYC, Intel Xeon).", "HSE06 single point, 6 runs (80 atoms): 12 to 32 s each on 16 vCPUs (AMD EPYC, Intel Xeon)."]}